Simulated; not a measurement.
{"formula": "Ag6Mo10O33", "space_group": "P-1", "property": "point defect", "of": {"defect": "Sr on Ag's site", "site": ["Ag", "2i", 0.1606, 0.478, 0.2098]}, "method": {"name": "r²SCAN supercell at one k-point, searched from several starting structures in PBEsol, corrected for its size, and set against HSE06's band edges", "program": "VASP 6.6.1, with our DFT code for the band edges and the permittivity, and pydefect 0.10.1 for the correction"}, "notes": ["Only the nearest neighbours are listed, so longer bonds may be left out. In such a compound of Mo, HSE06's gap may be too wide as well as too narrow, and the levels' depths err with it. The edges' error also passes into the formation energies of charged states, and of those with a shallow or localised carrier.", "The remaining notes are on the crystal's structure and ground state.", "r²SCAN puts Cu's and Ag's filled d levels too high, so such a compound's gap is typically 0.8 to 1.5 eV too narrow, and can close."], "caution": "Some of these results are doubtful; see the notes after them.", "structure": {"cell": {"a": 7.527, "b": 8.18, "c": 11.269, "alpha": 83.68, "beta": 77.36, "gamma": 74.75}, "sites": [["Ag", "2i", 0.1606, 0.478, 0.2098], ["Ag", "2i", 0.347, 0.0146, 0.2474], ["Ag", "2i", 0.494, 0.4472, 0.7621], ["Mo", "2i", 0.0678, 0.7647, 0.5074], ["Mo", "2i", 0.1505, 0.2041, 0.97], ["Mo", "2i", 0.182, -0.0007, 0.6842], ["Mo", "2i", 0.2904, 0.797, 0.9836], ["Mo", "2i", 0.4348, 0.2281, 0.4922], ["O", "1a", 0, 0, 0], ["O", "2i", 0.0302, 0.0115, 0.3764], ["O", "2i", 0.0373, 0.6201, 0.6264], ["O", "2i", 0.0993, 0.1713, 0.7742], ["O", "2i", 0.1054, 0.6686, 0.0218], ["O", "2i", 0.1787, 0.2122, 0.1181], ["O", "2i", 0.1778, 0.6512, 0.3814], ["O", "2i", 0.1864, 0.1756, 0.5188], ["O", "2i", 0.215, 0.8273, 0.7879], ["O", "2i", 0.2574, 0.3539, 0.8887], ["O", "2i", 0.2937, 0.8242, 0.5303], ["O", "2i", 0.327, 0.8006, 0.1301], ["O", "2i", 0.3484, 0.0065, 0.9208], ["O", "2i", 0.3915, 0.3826, 0.5917], ["O", "2i", 0.4049, 0.3306, 0.3531], ["O", "2i", 0.4432, 0.0148, 0.6216], ["O", "2i", 0.4839, 0.6509, 0.9147]], "relaxed_in": "r²SCAN", "starting_structure": "a calculated one from the Materials Project"}, "values": {"host_band_gap_eV": 3.12, "stable_charges": [1, 0], "further_charges_may_be_stable": true, "transition_levels": [{"charges": "+1/0", "above_valence_band_eV": 2.42, "below_conduction_band_eV": 0.7, "kind": "electron localised at the defect"}], "formation_energy_with_fermi_level_at_valence_band_top_eV": {"+1": -1.5, "0": 0.92}, "formation_energy_with_fermi_level_in_mid_gap_eV": 0.06, "growth_for_these_energies": {"chemical_potentials_from_elements_at_0_K_eV": {"Sr": -7.29, "Ag": 0.0}, "in_equilibrium_with": ["the phases into which the crystal would decompose, in its place", "elemental Ag", "solid MoO₃ from the Materials Project", "solid Ag₄Mo₅O₁₇ (structure by analogy)", "solid SrMoO₄ from the Materials Project"]}, "unpaired_electrons": {"+1": 0, "0": 1}, "capture_of_a_carrier": {"charge_before": 0, "captures": "hole", "zero_phonon_line_eV": 2.42, "relaxation_energy_eV": 0.55, "mean_phonon_energy_meV": 81, "huang_rhys_factor": null, "classical_barrier_to_nonradiative_capture_eV": 1.56, "emission_peak_if_radiative_eV": 1.86, "emission_width_at_300_K_eV": 0.52}}, "ground_state": {"method": "r²SCAN", "program": "our DFT code", "energy_above_hull_meV_per_atom": 15, "magnetic_order": "none"}, "notes_on_the_results": {"notes": ["Charges from +1 to −1 were calculated, in a supercell of 98 atoms whose images lie 9.5 Å apart. There, at one mean-value k-point, away from Γ, VASP relaxed 15 defect structures with PBEsol, and then, with r²SCAN, the best at each charge that the defect held. A relaxation stops, often at its first step in the second functional, once it is predicted to gain under 4 meV more in the first or 8 meV in the second, and that gain is counted. One that runs out of steps may have up to 50 meV left. The size correction (after Kumagai and Oba) uses a static permittivity of 12 to 30 by axis. Of three sites it is on the one that is lowest at a charge of +1, by 0.40 and 0.52 eV in PBEsol. Its other charges were started only there, and on another site its levels may differ.", "Aligned by the mean electrostatic potential, HSE06's valence-band top lies 0.76 eV below r²SCAN's, and its conduction-band bottom 0.36 eV above r²SCAN's, whose gap is 2.00 eV with the supercell's settings. Unless it is said below, a deep level stays put while those edges move, so its depth changes by that edge's shift.", "At the level (+1/0) the electron is localised on a single Mo (one with 6 O neighbours). Its energy is taken from the orbital that it fills, in the distorted cell with that orbital empty, since r²SCAN would spread it out, and moves with the conduction-band bottom from r²SCAN to HSE06. It isn't known whether the defect can turn negative, since no starting structure put a second electron into the first one's distortion.", "At a charge of +1, it has 8 O at 2.50 to 2.93 Å, where Ag had 7 O at 2.32 to 3.02 Å, and lies 0.3 Å off the site, and one Ag atom has moved 1.7 Å away from the defect's site. At a charge of 0 the defect has the localised electron. 60% of its orbital is on one Mo, with 12% on one O nearby. The Mo's 6 bonds to O, of 1.70 to 2.40 Å, lengthen by between 0.00 and 0.10 Å. Farther out, one Ag at 3.85 Å moves most, by 0.50 Å.", "By these energies the crystal can't form from O₂ at 1000 K and 1 bar (−1.10 eV for O), so, of the growths that its competing phases allow, the one that needs the least of that gas is taken, whether or not it is the best. These energies put the crystal 15 meV per atom above its competing phases of other formulas, which is within the functional's error, so it is taken as level with them, which narrows the chemical potentials' range or fixes them.", "At a charge of 0 the defect can capture a hole from the valence-band top, which frees 2.42 eV. The atoms then move, by 6.6 amu^½ Å in mass-weighted distance, and give 0.55 eV to phonons, so the emission peaks at 1.86 eV. Of that relaxation, 0.22 eV is the correction for the cell's size, mostly for the ions' polarisation beyond it. The motion and its forces are only those within the cell. By the forces that set off that motion, the phonons' mean energy is 81 meV, and so the Huang–Rhys factor is 6.8. That makes the band 0.50 eV wide at half its height in the cold, and 0.52 eV at 300 K. The two states' parabolas cross 1.6 eV up, which is the classical barrier to capture without light. Any error in HSE06's gap passes into these energies. Stiff modes rule the phonons' mean energy, and far softer ones the atoms' motion, so that Huang–Rhys factor can't be trusted. The hole is taken from its band's edge, though by this method it first traps itself in this crystal, by 0.72 eV, which would lower the zero-phonon line by as much. In our tests in GaN, this method's emission peaks were 0.15 to 0.9 eV too low.", "At a charge of −1 the extra electrons spread widely from each of the search's usual starting structures that settled in PBEsol, whose conduction band lies too low. So four distorted starting structures were relaxed again at a k-point where that band lies 0.09 eV higher. None gave a settled structure with those electrons localised in the gap. A DX centre isn't ruled out.", "By this method an electron also traps itself in the perfect crystal, by 0.36 eV, so no more than the rest of its depth binds it to the defect.", "With the Fermi level less than 1.50 eV above the valence-band top its energy is below zero, so it would form until it had pushed the Fermi level back."], "on_the_method": {"known_error": "Twenty donors' levels were 0.15 eV from measured ones on average, but the seven deeper than 0.1 eV were 0.4 off and the worst 1.4; formation energies were 0.5 eV off for Schottky and Frenkel pairs, nearly all in halides, and a like calculation of neutral oxygen vacancies was 0.8 eV off."}}, "run_times": {"this_property": ["Our DFT code, r²SCAN single point (49 atoms, 18 k-points): 11 s on 16 vCPUs (AMD EPYC).", "Our DFT code, HSE06 single point with band energies (49 atoms, 18 k-points, bands at 4 k-points): 8.1 min on 32 vCPUs (AMD EPYC).", "Our DFT code, r²SCAN single point with band energies (49 atoms, 32 k-points, bands at 4 k-points): 18 s on 16 vCPUs (AMD EPYC).", "Our DFT code, r²SCAN DFPT Γ-point phonons, permittivity and Born charges with their ground state (49 atoms, 32 k-points, further k-points of its own for the field's response): 8.8 min on 16 vCPUs (AMD EPYC).", "Our DFT code, r²SCAN DFPT Γ-point phonons with their ground state (49 atoms, 96 k-points): 34 min on 16 vCPUs (AMD EPYC).", "pydefect, finite-size charge corrections, 22 runs: 2 to 7 s each on 4 vCPUs (Intel Xeon), summing to 82 s.", "Its runs, timed or not, include those on the perfect crystal, and any on an element, but not those behind its hull of competing phases."]}}